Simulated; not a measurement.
{"fragment": "CpH", "formula": "C5H6", "abbreviations": {"CpH": "cyclopentadiene, C5H6"}, "face": "tetragonal MoSi₂(112)", "about": "Part of a network of reactions for the thermal atomic layer deposition of MoSi2 on itself. The slab was cut from the crystal at rev-vdW-DF2's lattice (a = 3.215, c = 7.867 Å), and is 8.3 Å thick, with its lowest 57% of atoms held and Si outermost. In rev-vdW-DF2 it had the lowest surface energy of 19 endings of 9 low-index faces that aren't polar, each in its smallest cell, at chemical potentials midway between those of the film's equilibria with its two neighbouring solids. In rev-vdW-DF2's tests of this slab with Cl, CO and an adatom, a finer k-mesh than the energies' moved an energy of adsorption by up to 0.02 eV (1.8%), a wider cell (where the site was the same) by 0.03 eV (2.3%), and more held layers by 0.09 eV (7.4%), where the percentages are of those energies' mean size. Its outer atoms shift off their symmetric places, in patterns that lie within 0.02 eV a cell of one another. The film is taken to be this form of the crystal, though it may grow in another, or be amorphous.", "method": "Plane-wave PAW DFT. rev-vdW-DF2 made the structures and vibrations, from starts that learned potentials proposed, and r²SCAN+rVV10, optB88-vdW and RPBE are single points on those structures. optB88-vdW is close kin to rev-vdW-DF2, so their agreement shows little, and RPBE has no dispersion, so it binds large fragments too weakly. A star marks what is adsorbed. Each fragment is alone in its cell on a clean face, where a film that grows is crowded and rough. Energies are electronic, with no zero-point energy unless they say so. The slab is Mo24Si60, with its lowest 48 atoms held, in a cell of 1.24 nm² by 25 Å, with a dipole correction. Its k-mesh is 2×2 shifted for structures and 3×3 for energies, which are extrapolated from a Gaussian smearing of 0.2 eV. Each energy had a search for lower electronic states. rev-vdW-DF2's also tested for a magnet, and the other methods have spin only where it found one. Free molecules and solids were relaxed in rev-vdW-DF2 too, in cells and meshes of their own, and each method has one cutoff for them and the slab. Atoms count as bonded within 1.22 times the sum of their covalent radii plus 0.1 Å, and hollows of different stacking aren't told apart. Wavenumbers are with the slab held still, so by the reduced mass the stretch of a bond to one of its atoms is too low, by up to about half where that atom is much the lighter.", "search": "The learned potential PET-MAD relaxed 112 starts, which were made by docking it at random sites. It then tried 96 changes to the lowest. Another learned potential relaxed 144 more starts. DFT relaxed 3 of the proposed structures.", "known_errors": ["Against 9 binding energies of H, O and small molecules on Ru, Rh and Ir, derived from measurements, the mean absolute error was 0.33 eV (29% of the mean size) in rev-vdW-DF2, 0.49 (43%) in r²SCAN+rVV10, 0.33 (29%) in optB88-vdW and 0.29 (25%) in RPBE. In rev-vdW-DF2, all of them were too strong. RPBE's error is mostly that of NH₃ and two alkanes, which it binds too weakly or not at all. In rev-vdW-DF2, 7 differences between them of over 0.2 eV (0.61 on average) were 25% off, and 100% had the right sign. So rev-vdW-DF2 missed our pass mark (0.2 eV and 25%, with differences under 50% off and 85% right in sign). Trends between faces are barely tested. No measured case had a halogen, a precursor or a large ligand, or was on Mo or a compound.", "A random 75 early fragments were searched again, about three times as hard and from another seed. In rev-vdW-DF2 that found a state over 0.1 eV lower (3% of a mean formation energy) in 6 of them, by at most 0.8 eV. The larger ones among them had had about 50 to 65 starts on PET-MAD, where later ones have 112."], "first_starts_that_became_something_else_on_PET-MAD": {"[CH2]1[CH]2[CH]3[CH]1[CH]23*": 1, "cyclo[CCHCH2CHCH]* + H*": 1}, "adsorption_energy_eV": {"reaction": "CpH(g) → CpH*", "rev-vdW-DF2": -1.83, "r²SCAN+rVV10": -1.97, "optB88-vdW": -1.85, "RPBE": -0.84, "range": "1.13 eV, 70% of their mean size (0.14 eV without RPBE)", "signs": "agree"}, "formation_energy_eV": {"reaction": "5 CH4(g) → CpH* + 7 H2(g)", "rev-vdW-DF2": 4.17, "r²SCAN+rVV10": 4.79, "optB88-vdW": 4.12, "RPBE": 5.66, "range": "1.54 eV, 33% of their mean size (0.67 eV without RPBE)", "signs": "agree"}, "desorption": {"about": "Whole, by detailed balance with an ideal gas, assuming that every collision sticks with no barrier, on 15 sites a nm². It may react sooner. The adsorbate's atoms vibrate harmonically on a rigid slab, with imaginary modes and those under 50 cm⁻¹ raised to that, which understates the entropy of what is loosely bound.", "°C": [200, 300, 400], "rev-vdW-DF2_zero_point_change_on_adsorbing_eV": 0.06, "free_energy_of_adsorption_at_10_Pa_eV": {"rev-vdW-DF2": [-0.41, -0.12, 0.16], "r²SCAN+rVV10": [-0.55, -0.26, 0.02], "optB88-vdW": [-0.43, -0.14, 0.14], "RPBE": [0.58, 0.87, 1.15]}, "log10_rate_constant_per_s": {"rev-vdW-DF2": [-0.4, 2.9, 5.1], "r²SCAN+rVV10": [-1.8, 1.7, 4.1], "optB88-vdW": [-0.6, 2.7, 5.0], "RPBE": [10.2, 11.6, 12.5], "range": [12.0, 9.9, 8.4], "range_without_RPBE": [1.4, 1.2, 1.0]}}, "in_rev-vdW-DF2": {"bonded": "C to 1 Si (×2)", "bonds_to_the_slab_Å": {"C5–Si(s)": [1.99], "C10–Si(s)": [1.99]}, "own_bonds_Å": {"C1–C3": 1.36, "C3–C5": 1.49, "C5–C7": 1.56, "C1–C10": 1.49, "C7–C10": 1.56}, "bader_charge_e": -1.06, "bader_charges_e": {"C1": -0.06, "C3": -0.06, "C5": -0.54, "C7": 0.03, "C10": -0.54}, "work_function_eV": {"clean": 4.58, "with_it": 4.21}, "largest_move_of_a_slab_atom_Å": 0.59, "wavenumbers_cm-1": "103 136 188 228 263 343 458 595 695 752 764 858 879 907 910 986 1003 1031 1052 1092 1147 1154 1222 1249 1327 1420 1535 2915 2943 2954 2961 3088 3108", "poses_and_their_eV_above_it_on_the_structures_mesh": [["C to 1 Si (×2)", 0.0], ["C to 1 Si (×4)", 0.13], ["C to 1 Si (×2)", 0.5]], "structure_Å": "C1 0.00 0.00 2.35; H2 -1.07 -0.19 2.46; C3 0.96 -0.96 2.34; H4 0.76 -2.03 2.45; C5 2.31 -0.40 2.06; H6 3.11 -0.80 2.70; C7 2.09 1.12 2.25; H8 2.72 1.75 1.60; H9 2.36 1.39 3.29; C10 0.56 1.35 2.07; H11 0.17 2.15 2.72; Si(s) 2.81 -0.83 0.18; Si(s) 0.14 1.85 0.19"}, "run_times": ["a search for a fragment's poses with the learned potential PET-MAD (95 atoms): 844 s on 16 vCPUs (AMD EPYC).", "relaxations with a learned potential, and not DFT (95 atoms): 21 s on one shared H100.", "rev-vdW-DF2 relaxation of a slab, 4 runs (84 to 95 atoms): 23 to 190 s each on 16 vCPUs (AMD EPYC, Intel Xeon).", "rev-vdW-DF2 single point on a slab, with a search for lower electronic states, 3 runs (84 to 95 atoms): 16 to 241 s each on 16 vCPUs (AMD EPYC).", "r²SCAN+rVV10 single point on a slab, with a search for lower electronic states, 2 runs (84 to 95 atoms): 92 to 103 s each on 16 vCPUs (AMD EPYC).", "optB88-vdW single point on a slab, with a search for lower electronic states, 2 runs (84 to 95 atoms): 29 to 37 s each on 16 vCPUs (AMD EPYC).", "RPBE single point on a slab, with a search for lower electronic states, 2 runs (84 to 95 atoms): 33 to 41 s each on 16 vCPUs (AMD EPYC).", "rev-vdW-DF2 force constants of an adsorbate by finite differences in the DFT code, 2 runs (95 atoms): 337 to 424 s each on 16 vCPUs (AMD EPYC)."]}